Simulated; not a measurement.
{"material": "MoO₃ on Bi₂Te₂Se", "family": "stacked monolayers of unlike semiconductors", "design": {"first": "Bi2Te2Se", "second": "MoO3"}, "what": "The band offsets of one monolayer on another. The barrier for an electron is the second sheet's conduction edge less the first's, and for a hole the first's valence edge less the second's. Where a sheet's two faces are of different elements, the one named last faces the other sheet. A polar sheet's free structure may be given either way up. No sheet's stability was tested. Structures are Cartesian, in Å.", "method": "The programs are VASP 6.6.1 (our patched build r9) and our DFT code, both without spin polarisation. Each free sheet is relaxed in r²SCAN+rVV10 in VASP, within its structure type, after a rough relaxation in PBEsol. Its band edges against the vacuum are from HSE06 in VASP, plus a shift by spin–orbit coupling. Its r²SCAN edges, which are given for comparison, are also VASP's, without the coupling. For Bi₂Te₂Se, the spin–orbit shift is the difference between HSE06's bands with and without the coupling, in our DFT code. That sheet's bands are then interpolated onto a finer k-mesh, with the help of r²SCAN's bands with the coupling, also from our DFT code. For MoO₃, the spin–orbit shift is from r²SCAN in VASP. A slightly strained common cell gives the spacing, the binding and the dipole that joining makes, which is added to the offsets. The stack is relaxed in r²SCAN+rVV10 in VASP, with no dipole correction, and then in our DFT code, with a dipole correction, to forces of 0.03 eV/Å. Its binding and dipole are from single points in r²SCAN+rVV10 in our DFT code, with a dipole correction and without spin–orbit coupling. The common cell stands for a twisted or incommensurate stack, on which the spacing and binding depend. The sheets' mixing of states and screening of each other are left out, as are excitons, and an alloy is one ordered cell. The check against measurements used only VASP, with spin–orbit shifts from r²SCAN, so the steps in our DFT code are untested against measurement.", "check_against_measurements": {"summary": "No barrier for electrons was scored against a measurement in this family. Five between dichalcogenides of Mo, W or Pt were missed by 0.07 eV on average (Baranowski 2017, Li 2021, Catanzaro 2023, Zhao 2024, Zhang 2025). The one that was found for another sheet, from MoS₂ into BN, is converted from two measurements for holes that disagree (Xing 2020, Huberich 2026), and the calculation is 1.3 eV under their mean. The barrier for holes failed its check, mostly through doubtful measurements that it missed by up to 2.8 eV, as from WSe₂ into SnS₂ (Zribi 2019). It was 0.4 to 0.5 eV too small into BN from three dichalcogenides (Ulstrup 2019, Sushko 2020, Magorrian 2022), and 0.4 too large from MoSe₂ into PbI₂ (Xiao 2020). From WS₂ into GaS it is 0.97 eV, against 0.58 for stoichiometric GaS and 0.92 for a sulphur-poor film (Lu 2021). The least change below is a guess from those misses. No binding energy was checked.", "properties": {"barrier for electrons": {"bar": "unchecked", "least_change_taken_as_resolved": "0.6 eV"}}, "failed": {"barrier for holes": "an error in a change of 1.12 eV, against a bar of 0.35 and 1.07 for predicting no change, mostly through three doubtful measurements among nine"}}, "caution": "Some of these results are doubtful; see the notes after them.", "first": {"name": "Bi2Te2Se", "formula": "Bi2Te2Se", "structure_type": "five planes, like Bi₂Te₃", "edges_against_the_facing_vacuum_eV": {"r2SCAN": {"valence": -5.644, "conduction": -4.463}, "HSE06": {"valence": -5.813, "conduction": -4.451}, "HSE06_with_spin_orbit_shift": {"valence": -5.609, "conduction": -5.103}}, "edges_in_this_cell's_zone": ["0.14 Å⁻¹ from Γ", "Γ"], "gap_eV": 0.506, "least_direct_gap_eV": 0.747, "vacuum_rise_from_far_to_facing_side_eV": 0.0, "before_relaxing": {"symbols": ["Te", "Bi", "Se", "Bi", "Te"], "cell": [[4.5, 0.0, 0.0], [-2.25, 3.897114, 0.0], [0.0, 0.0, 19.19308]], "positions": [[0.0, 0.0, 7.0], [0.0, 2.598076, 8.5], [2.25, 1.299038, 9.59654], [0.0, 0.0, 10.69308], [0.0, 2.598076, 12.19308]]}, "relaxed": {"symbols": ["Te", "Bi", "Se", "Bi", "Te"], "cell": [[4.287766, 0.0, 0.0], [-2.143883, 3.713314, 0.0], [0.0, 0.0, 21.246226]], "positions": [[0.0, 0.0, 7.0], [0.0, 2.475543, 8.760946], [2.143883, 1.237771, 10.623113], [-0.0, 0.0, 12.48528], [0.0, 2.475543, 14.246226]]}}, "second": {"name": "MoO3", "formula": "MoO3", "structure_type": "a double layer of distorted octahedra, as in α-MoO₃", "edges_against_the_facing_vacuum_eV": {"r2SCAN": {"valence": -8.872, "conduction": -6.752}, "HSE06": {"valence": -9.577, "conduction": -6.537}, "HSE06_with_spin_orbit_shift": {"valence": -9.576, "conduction": -6.539}}, "edges_in_this_cell's_zone": ["1.18 Å⁻¹ from Γ", "Γ"], "gap_eV": 3.037, "least_direct_gap_eV": 4.009, "vacuum_rise_from_far_to_facing_side_eV": 0.0, "before_relaxing": {"symbols": ["Mo", "O", "Mo", "O", "O", "O", "O", "O"], "cell": [[3.697, 0.0, 0.0], [0.0, 3.962, 0.0], [0.0, 0.0, 20.131664]], "positions": [[2.77275, 0.33677, 8.661814], [0.92425, 0.007528, 9.180178], [0.92425, 3.62523, 11.46985], [2.77275, 2.064598, 8.844766], [2.77275, 3.954472, 10.951486], [2.77275, 0.137878, 7.0], [0.92425, 1.897402, 11.286898], [0.92425, 3.824122, 13.131664]]}, "relaxed": {"symbols": ["Mo", "O", "Mo", "O", "O", "O", "O", "O"], "cell": [[3.667456, 0.0, 0.0], [0.0, 3.869042, 0.0], [0.0, 0.0, 20.28206]], "positions": [[2.750592, 0.274775, 8.664203], [0.916864, -0.008938, 9.208297], [0.916864, 3.594267, 11.617857], [2.750592, 2.016158, 8.907347], [2.750592, 3.877981, 11.073763], [2.750592, 0.137894, 7.0], [0.916864, 1.852884, 11.374713], [0.916864, 3.731148, 13.28206]]}}, "alignment": null, "barriers_from_first_into_second_eV": null, "stack": {"principal_strains": [[0.0084, -0.0216], [0.0231, -0.0082]], "spacing_A": 2.953, "rigid_binding_meV_per_A2": 12.23, "rise_of_second_sheet_by_the_dipole_eV": null, "before_relaxing": {"symbols": ["Te", "Bi", "Se", "Bi", "Te", "Te", "Bi", "Se", "Bi", "Te", "Te", "Bi", "Se", "Bi", "Te", "Te", "Bi", "Se", "Bi", "Te", "Te", "Bi", "Se", "Bi", "Te", "Te", "Bi", "Se", "Bi", "Te", "Te", "Bi", "Se", "Bi", "Te", "Te", "Bi", "Se", "Bi", "Te", "Te", "Bi", "Se", "Bi", "Te", "Te", "Bi", "Se", "Bi", "Te", "Te", "Bi", "Se", "Bi", "Te", "Mo", "O", "Mo", "O", "O", "O", "O", "O", "Mo", "O", "Mo", "O", "O", "O", "O", "O", "Mo", "O", "Mo", "O", "O", "O", "O", "O", "Mo", "O", "Mo", "O", "O", "O", "O", "O", "Mo", "O", "Mo", "O", "O", "O", "O", "O", "Mo", "O", "Mo", "O", "O", "O", "O", "O", "Mo", "O", "Mo", "O", "O", "O", "O", "O", "Mo", "O", "Mo", "O", "O", "O", "O", "O", "Mo", "O", "Mo", "O", "O", "O", "O", "O", "Mo", "O", "Mo", "O", "O", "O", "O", "O", "Mo", "O", "Mo", "O", "O", "O", "O", "O", "Mo", "O", "Mo", "O", "O", "O", "O", "O"], "cell": [[11.174674, 0.0, 0.0], [0.411308, 15.462496, 0.0], [0.0, 0.0, 30.669286]], "positions": [[8.46356, 12.651133, 7.0], [7.723987, 10.30833, 8.760946], [6.080711, 12.182573, 10.623113], [8.46356, 12.651133, 12.48528], [7.723987, 10.30833, 14.246226], [9.367264, 8.434089, 7.0], [8.627692, 6.091286, 8.760946], [6.984415, 7.965529, 10.623113], [9.367264, 8.434089, 12.48528], [8.627692, 6.091286, 14.246226], [10.270969, 4.217044, 7.0], [9.531397, 1.874242, 8.760946], [7.88812, 3.748484, 10.623113], [10.270969, 4.217044, 12.48528], [9.531397, 1.874242, 14.246226], [4.437434, 14.056815, 7.0], [3.697861, 11.714012, 8.760946], [2.054585, 13.588255, 10.623113], [4.437434, 14.056815, 12.48528], [3.697861, 11.714012, 14.246226], [5.341138, 9.83977, 7.0], [4.601566, 7.496968, 8.760946], [2.958289, 9.37121, 10.623113], [5.341138, 9.83977, 12.48528], [4.601566, 7.496968, 14.246226], [6.244843, 5.622726, 7.0], [5.505271, 3.279923, 8.760946], [3.861994, 5.154166, 10.623113], [6.244843, 5.622726, 12.48528], [5.505271, 3.279923, 14.246226], [7.148548, 1.405681, 7.0], [6.820283, 14.525375, 8.760946], [4.765698, 0.937121, 10.623113], [7.148548, 1.405681, 12.48528], [6.820283, 14.525375, 14.246226], [1.315012, 11.245452, 7.0], [0.57544, 8.902649, 8.760946], [10.106837, 10.776892, 10.623113], [1.315012, 11.245452, 12.48528], [0.57544, 8.902649, 14.246226], [2.218717, 7.028407, 7.0], [1.479145, 4.685605, 8.760946], [11.010541, 6.559847, 10.623113], [2.218717, 7.028407, 12.48528], [1.479145, 4.685605, 14.246226], [3.122421, 2.811363, 7.0], [2.382849, 0.46856, 8.760946], [0.739572, 2.342803, 10.623113], [3.122421, 2.811363, 12.48528], [2.382849, 0.46856, 14.246226], [0.0, 0.0, 7.0], [10.846409, 13.119693, 8.760946], [9.203132, 14.993936, 10.623113], [0.0, 0.0, 12.48528], [10.846409, 13.119693, 14.246226], [3.110971, 0.444532, 22.005083], [1.652293, 15.623566, 21.460989], [1.336747, 3.761092, 19.051429], [3.157252, 2.184377, 21.761939], [3.206733, 4.044555, 19.595523], [3.107333, 0.307772, 23.669286], [1.290467, 2.021247, 19.294573], [1.340385, 3.897852, 17.387226], [3.213798, 4.310156, 22.005083], [1.343812, 4.026694, 21.460989], [1.439574, 7.626716, 19.051429], [3.260078, 6.050001, 21.761939], [3.30956, 7.910179, 19.595523], [3.21016, 4.173396, 23.669286], [1.393294, 5.886871, 19.294573], [1.443212, 7.763476, 17.387226], [3.316625, 8.17578, 22.005083], [1.446639, 7.892318, 21.460989], [1.542401, 11.49234, 19.051429], [3.362905, 9.915625, 21.761939], [3.412387, 11.775803, 19.595523], [3.312987, 8.03902, 23.669286], [1.496121, 9.752495, 19.294573], [1.546039, 11.6291, 17.387226], [3.419452, 12.041404, 22.005083], [1.549466, 11.757942, 21.460989], [1.645228, 15.357964, 19.051429], [3.465732, 13.781249, 21.761939], [3.103906, 0.178931, 19.595523], [3.415814, 11.904644, 23.669286], [1.598947, 13.618119, 19.294573], [1.648866, 15.494724, 17.387226], [6.835862, 0.444532, 22.005083], [5.377184, 15.623566, 21.460989], [5.061638, 3.761092, 19.051429], [6.882143, 2.184377, 21.761939], [6.931624, 4.044555, 19.595523], [6.832224, 0.307772, 23.669286], [5.015358, 2.021247, 19.294573], [5.065276, 3.897852, 17.387226], [6.938689, 4.310156, 22.005083], [5.068703, 4.026694, 21.460989], [5.164465, 7.626716, 19.051429], [6.98497, 6.050001, 21.761939], [7.034451, 7.910179, 19.595523], [6.935051, 4.173396, 23.669286], [5.118185, 5.886871, 19.294573], [5.168103, 7.763476, 17.387226], [7.041516, 8.17578, 22.005083], [5.17153, 7.892318, 21.460989], [5.267292, 11.49234, 19.051429], [7.087797, 9.915625, 21.761939], [7.137278, 11.775803, 19.595523], [7.037878, 8.03902, 23.669286], [5.221012, 9.752495, 19.294573], [5.27093, 11.6291, 17.387226], [7.144343, 12.041404, 22.005083], [5.274357, 11.757942, 21.460989], [5.370119, 15.357964, 19.051429], [7.190624, 13.781249, 21.761939], [6.828797, 0.178931, 19.595523], [7.140705, 11.904644, 23.669286], [5.323839, 13.618119, 19.294573], [5.373757, 15.494724, 17.387226], [10.560753, 0.444532, 22.005083], [9.102075, 15.623566, 21.460989], [8.786529, 3.761092, 19.051429], [10.607034, 2.184377, 21.761939], [10.656515, 4.044555, 19.595523], [10.557116, 0.307772, 23.669286], [8.740249, 2.021247, 19.294573], [8.790167, 3.897852, 17.387226], [10.66358, 4.310156, 22.005083], [8.793595, 4.026694, 21.460989], [8.889356, 7.626716, 19.051429], [10.709861, 6.050001, 21.761939], [10.759342, 7.910179, 19.595523], [10.659943, 4.173396, 23.669286], [8.843076, 5.886871, 19.294573], [8.892994, 7.763476, 17.387226], [10.766407, 8.17578, 22.005083], [8.896422, 7.892318, 21.460989], [8.992183, 11.49234, 19.051429], [10.812688, 9.915625, 21.761939], [10.862169, 11.775803, 19.595523], [10.762769, 8.03902, 23.669286], [8.945903, 9.752495, 19.294573], [8.995821, 11.6291, 17.387226], [10.869234, 12.041404, 22.005083], [8.999248, 11.757942, 21.460989], [9.09501, 15.357964, 19.051429], [10.915515, 13.781249, 21.761939], [10.553688, 0.178931, 19.595523], [10.865596, 11.904644, 23.669286], [9.04873, 13.618119, 19.294573], [9.098648, 15.494724, 17.387226]]}, "relaxed": {"symbols": ["Te", "Bi", "Se", "Bi", "Te", "Te", "Bi", "Se", "Bi", "Te", "Te", "Bi", "Se", "Bi", "Te", "Te", "Bi", "Se", "Bi", "Te", "Te", "Bi", "Se", "Bi", "Te", "Te", "Bi", "Se", "Bi", "Te", "Te", "Bi", "Se", "Bi", "Te", "Te", "Bi", "Se", "Bi", "Te", "Te", "Bi", "Se", "Bi", "Te", "Te", "Bi", "Se", "Bi", "Te", "Te", "Bi", "Se", "Bi", "Te", "Mo", "O", "Mo", "O", "O", "O", "O", "O", "Mo", "O", "Mo", "O", "O", "O", "O", "O", "Mo", "O", "Mo", "O", "O", "O", "O", "O", "Mo", "O", "Mo", "O", "O", "O", "O", "O", "Mo", "O", "Mo", "O", "O", "O", "O", "O", "Mo", "O", "Mo", "O", "O", "O", "O", "O", "Mo", "O", "Mo", "O", "O", "O", "O", "O", "Mo", "O", "Mo", "O", "O", "O", "O", "O", "Mo", "O", "Mo", "O", "O", "O", "O", "O", "Mo", "O", "Mo", "O", "O", "O", "O", "O", "Mo", "O", "Mo", "O", "O", "O", "O", "O", "Mo", "O", "Mo", "O", "O", "O", "O", "O"], "cell": [[11.174674, 0.0, 0.0], [0.411308, 15.462496, 0.0], [0.0, 0.0, 30.686164]], "positions": [[8.41193, 12.71937, 7.139025], [7.684645, 10.369171, 8.913237], [6.077762, 12.23695, 10.785752], [8.470976, 12.693181, 12.714753], [7.721097, 10.323469, 14.466905], [9.293546, 8.503125, 7.129018], [8.577675, 6.150915, 8.899371], [6.953762, 8.022896, 10.764516], [9.348761, 8.483319, 12.687229], [8.636615, 6.114411, 14.433581], [10.192165, 4.274321, 7.132876], [9.493311, 1.921984, 8.915371], [7.866668, 3.784174, 10.765719], [10.265555, 4.263116, 12.664615], [9.574948, 1.925381, 14.461598], [4.38418, 14.136195, 7.138395], [3.65948, 11.779316, 8.913589], [2.045902, 13.648733, 10.788352], [4.454781, 14.106326, 12.679583], [3.710277, 11.749728, 14.441896], [5.275885, 9.923358, 7.128598], [4.552871, 7.567309, 8.895854], [2.930454, 9.455336, 10.756441], [5.334635, 9.891219, 12.665228], [4.589662, 7.511185, 14.376047], [6.162534, 5.692348, 7.122777], [5.463315, 3.336386, 8.897098], [3.835925, 5.218757, 10.748963], [6.247713, 5.663266, 12.631299], [5.5495, 3.299335, 14.391717], [7.086873, 1.46667, 7.135516], [6.790302, 14.575953, 8.916633], [4.766143, 0.981894, 10.779062], [7.173228, 1.439153, 12.667395], [6.860423, 14.555517, 14.464384], [1.255929, 11.31882, 7.137533], [0.525372, 8.967946, 8.91137], [10.078729, 10.825693, 10.779106], [1.303497, 11.307299, 12.690779], [0.587946, 8.945095, 14.431315], [2.137932, 7.099585, 7.130646], [1.426854, 4.745554, 8.905197], [10.955336, 6.615513, 10.753254], [2.198165, 7.089874, 12.613388], [1.519498, 4.755369, 14.382214], [3.047654, 2.878016, 7.135281], [2.344432, 0.522153, 8.91823], [0.715917, 2.387285, 10.776337], [3.134086, 2.861325, 12.628775], [2.44623, 0.53285, 14.430777], [11.116677, 0.060025, 7.143534], [10.811732, 13.171886, 8.928696], [9.20472, 15.019954, 10.789948], [11.185505, 0.049736, 12.706412], [10.879591, 13.165668, 14.48956], [3.106134, 0.389355, 21.92224], [1.242034, 0.139226, 21.408821], [1.344121, 3.737477, 19.092481], [3.157246, 2.135379, 21.710475], [3.204956, 3.98788, 19.616646], [3.118246, 0.225407, 23.578733], [1.299853, 1.992361, 19.322758], [1.360332, 3.852622, 17.424302], [3.211278, 4.26103, 21.958559], [1.345639, 4.008802, 21.447098], [1.482431, 7.601513, 19.054598], [3.265363, 6.005887, 21.736669], [3.332735, 7.854224, 19.580354], [3.220956, 4.101988, 23.616063], [1.415687, 5.857501, 19.301595], [1.526132, 7.705014, 17.384526], [3.3304, 8.134186, 21.945897], [1.46918, 7.873922, 21.414681], [1.567674, 11.474611, 19.01975], [3.37178, 9.874935, 21.688265], [3.429704, 11.718722, 19.518655], [3.319974, 8.012201, 23.606033], [1.521995, 9.725823, 19.24154], [1.550403, 11.618334, 17.351234], [3.430241, 11.994426, 21.910397], [1.569632, 11.739479, 21.382067], [1.635874, 15.344396, 19.055062], [3.471211, 13.736153, 21.660279], [3.099744, 0.122903, 19.544072], [3.426307, 11.868431, 23.56995], [1.613311, 13.593586, 19.249825], [1.166821, 0.051986, 17.390764], [6.82488, 0.396757, 21.917643], [4.96837, 0.144112, 21.3789], [5.061466, 3.763571, 19.088708], [6.879041, 2.141225, 21.686572], [6.938509, 3.993039, 19.564395], [6.809026, 0.252005, 23.575657], [5.026254, 2.00931, 19.255959], [5.002022, 3.973819, 17.429554], [6.941218, 4.260989, 21.945728], [5.077643, 4.010802, 21.424206], [5.209299, 7.62026, 19.095297], [6.99388, 6.005627, 21.720825], [7.066838, 7.860707, 19.600844], [6.945212, 4.106131, 23.603014], [5.141771, 5.877101, 19.331091], [5.264901, 7.758656, 17.428935], [7.06757, 8.132115, 21.947581], [5.195442, 7.883206, 21.43573], [5.302492, 11.480341, 19.033052], [7.102898, 9.874877, 21.7075], [7.158496, 11.724579, 19.555172], [7.079461, 7.990895, 23.606658], [5.248685, 9.737464, 19.289214], [5.35591, 11.592988, 17.362953], [7.15569, 11.998863, 21.918527], [5.291828, 11.744412, 21.388943], [5.365887, 15.353429, 19.026165], [7.192944, 13.741288, 21.671672], [6.827769, 0.127742, 19.528921], [7.148522, 11.869951, 23.578298], [5.340253, 13.600991, 19.22726], [4.929755, 0.058304, 17.359895], [10.54816, 0.393543, 21.929798], [8.688286, 0.144489, 21.400509], [8.793925, 3.755872, 19.047446], [10.600946, 2.139303, 21.711038], [10.657973, 3.989168, 19.576777], [10.539356, 0.236594, 23.587299], [8.754587, 2.004077, 19.255117], [8.795551, 3.905387, 17.379926], [10.653405, 4.263712, 21.952171], [8.798678, 4.009043, 21.411146], [8.925479, 7.625362, 19.05463], [10.71211, 6.006905, 21.712892], [10.786774, 7.853093, 19.550329], [10.631168, 4.12349, 23.610641], [8.867234, 5.874067, 19.260969], [8.906073, 7.789939, 17.388622], [10.787261, 8.130653, 21.93842], [8.925419, 7.878482, 21.414779], [9.021504, 11.488186, 19.03828], [10.827356, 9.87175, 21.683497], [10.882461, 11.72091, 19.545187], [10.788683, 8.005318, 23.598083], [8.975036, 9.741023, 19.269199], [9.026644, 11.63216, 17.369864], [10.885047, 11.991599, 21.916469], [9.018433, 11.744296, 21.39985], [9.096539, 15.349693, 19.032806], [10.919958, 13.735258, 21.682617], [10.547106, 0.12323, 19.573141], [10.894057, 11.84922, 23.575096], [9.066195, 13.601543, 19.262548], [8.704074, 0.017817, 17.363649]]}}, "notes_on_the_results": {"warnings": ["Whatever its alignment is said to be, the junction has next to no gap, by HSE06's or r²SCAN's edges or at the k-points of the strained stack. Electrons can then cross between the sheets, which the stack's coarse k-mesh counts badly, so the dipole, the barriers and the type of alignment are unreliable."], "why_null": "Values of alignment, barriers_from_first_into_second_eV and rise_of_second_sheet_by_the_dipole_eV that aren't known to be sound are left out."}, "run_times": ["HSE06 bands of a free sheet in our DFT code, on 12×12 k-points (5 atoms): 20 s on 16 vCPUs (Intel Xeon).", "HSE06 bands of a free sheet with spin–orbit coupling in our DFT code, on 12×12 k-points (5 atoms): 940 s on 16 vCPUs (Intel Xeon).", "r²SCAN bands of a free sheet with spin–orbit coupling in our DFT code, on 24×24 k-points (5 atoms): 44 s on 16 vCPUs (AMD EPYC).", "relaxation in r²SCAN+rVV10, in our DFT code (151 atoms): 463 s on 32 vCPUs (AMD EPYC).", "single point in r²SCAN+rVV10, in our DFT code (151 atoms): 241 s on 32 vCPUs (Intel Xeon).", "single point in r²SCAN+rVV10, in our DFT code, 2 runs (55 to 96 atoms): 104 to 134 s each on 16 vCPUs (Intel Xeon)."]}